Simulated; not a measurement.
{"formula": "PdSbSe", "space_group": "P2_13", "property": "Raman spectrum", "method": {"name": "harmonic modes at Γ, from force constants by perturbation theory in r²SCAN", "program": "The DFT code, with our own scripts for the modes and their symmetries", "known_error": "In our tests on 8 metals, half of 23 measured Raman lines were met within 2.1%, but three were 13 to 15% off."}, "notes": ["Only a few kinds of bond are examined in naming a mode's motion, so it may also stretch others.", "The lines' areas aren't calculated.", "The k-points can move a metal's low modes far: in our tests a denser mesh raised one by half in one metal, and made a large imaginary one real in another.", "The values leave out spin–orbit coupling."], "caution": "Some of these results are doubtful; see the notes after them.", "structure": {"cell": {"a": 6.389}, "sites": [["Pd", "4a", 0.2515, 0.2515, 0.2515], ["Sb", "4a", 0.6283, 0.6283, 0.6283], ["Se", "4a", 0.8675, 0.8675, 0.8675]], "relaxed_in": "r²SCAN", "starting_structure": "a measured one from the Crystallography Open Database"}, "values": {"lines_allowed_by_symmetry": 14, "strongest_line_cm-1": null, "strongest_line_percent_of_area": null, "strongest_line_efficiency_1e-9_per_cm_per_sr": null, "total_efficiency_1e-9_per_cm_per_sr": null, "lines": [{"frequency_cm-1": 74, "symmetry": "T", "kinetic_energy_and_motion": "Sb 43%, Pd 29%, Se 28%"}, {"frequency_cm-1": 75, "symmetry": "A", "kinetic_energy_and_motion": "Sb 59%, Se 24%, Pd 16%"}, {"frequency_cm-1": 84, "symmetry": "E", "kinetic_energy_and_motion": "Pd 45%, Sb 44%"}, {"frequency_cm-1": 109, "symmetry": "T", "kinetic_energy_and_motion": "Sb 46%, Pd 41%"}, {"frequency_cm-1": 134, "symmetry": "E", "kinetic_energy_and_motion": "Se 74%, Sb 25%; stretches Pd–Se"}, {"frequency_cm-1": 135, "symmetry": "T", "kinetic_energy_and_motion": "Se 63%, Sb 28%"}, {"frequency_cm-1": 149, "symmetry": "A", "kinetic_energy_and_motion": "Pd 83%"}, {"frequency_cm-1": 151, "symmetry": "T", "kinetic_energy_and_motion": "Pd 82%; stretches Pd–Se"}, {"frequency_cm-1": 163, "symmetry": "T", "kinetic_energy_and_motion": "Se 76%, Sb 16%; stretches Pd–Se"}, {"frequency_cm-1": 176, "symmetry": "E", "kinetic_energy_and_motion": "Pd 54%, Sb 31%, Se 15%; stretches Pd–Se"}, {"frequency_cm-1": 178, "symmetry": "T", "kinetic_energy_and_motion": "Pd 43%, Sb 41%, Se 16%; stretches Pd–Se"}, {"frequency_cm-1": 180, "symmetry": "A", "kinetic_energy_and_motion": "Se 73%, Sb 26%; stretches Sb–Se"}, {"frequency_cm-1": 184, "symmetry": "T", "kinetic_energy_and_motion": "Pd 51%, Sb 42%"}, {"frequency_cm-1": 190, "symmetry": "T", "kinetic_energy_and_motion": "Se 61%, Sb 36%; stretches Sb–Se"}], "optical_modes_by_where_symmetry_allows_them": {"Raman": "3A + 3E", "Raman and infrared": "8T"}}, "ground_state": {"method": "r²SCAN", "program": "dft", "energy_above_hull_meV_per_atom": 0, "magnetic_order": "none"}, "notes_on_the_results": {"notes": ["In r²SCAN the crystal has no gap, so any laser would be in resonance.", "A separate calculation of its harmonic spectrum, by frozen waves, found no imaginary mode at its own wavevectors."]}, "run_times": {"this_property": ["r²SCAN DFPT Γ-point phonons with their ground state (12 atoms, 432 k-points): 19 min on 16 vCPUs (AMD EPYC)."]}}